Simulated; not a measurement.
{"material": "amorphous SiO₂/largely crystalline HfO₂ with an oxide layer of 50% Ba and 50% Yb", "family": "dipole layers between amorphous silica and largely crystalline hafnia", "design": {"dopant": "Ba", "codopant": "Yb", "share": 50}, "added_cations_1e14_per_cm2": {"Ba": 3.63, "Yb": 3.63}, "method": "Learned potentials made this structure. NEP89 quenched the two films, and PET-MAD relaxed them, and then, with every mass set to 25 u, melted the middle of the stack at 5000 K, held it at 3200 K for 4.5 ps, cooled it to 1400 K in 9 ps and then to 100 K, and relaxed it. r²SCAN in VASP at 420 eV (PAW, Γ point, dipole correction) then relaxed it for up to 12 steps, towards 0.12 eV/Å. Atoms tagged 0 stayed where the potentials put them, and those tagged 2 moved as one body. A threshold shift is the vacuum step of a blank, which is the same stack with a layer of HfO₂, less this stack's. The learned potential is poor for open 4f shells, so it melted Lu in place of Yb, and only the DFT relaxation tells the two apart. There Yb is trivalent, with its 4f electrons held in the core, so their levels are left out of the gap. Our DFT code has no PAW file of Eu, Gd or Yb with 4f in the core, so VASP calculated these cells. The undoped ones are our DFT code's.", "check_against_measurements": "This method missed its check: for six elements, differences between mean shifts were 0.32 V off, where 0.25 was allowed and predicting no change gives 0.44. That supports a large change's direction, and not its size. The other quantities are unchecked. No measured shift was compared for Ba. No measured shift was compared for Yb.", "limits": "There is no silicon channel, gate metal or fixed charge, and the layer was put at the interface by hand. The potentials have no explicit long-range electrostatics. PET-MAD's energies favour large dipoles more than r²SCAN's do, so it probably exaggerates differences between layers. The slab's free faces can set its gap. The melt's height is fixed by an assumed volume for each oxide, which the added thickness mostly repeats.", "note": "This is one small glass. Its step scatters from glass to glass by 0.6 to 1.2 V, depending on the layer, so only the mean of many is a prediction. A state's shares are of its weight inside VASP's PAW spheres, and another division would give other shares.", "zero_of_the_shifts": "The blank only adds HfO₂ to HfO₂, which should shift nothing, yet its vacuum step lies 0.26 ± 0.05 V from that of the stack with no layer, for an unknown cause. So the zero of these shifts is unsure by about that much, and those from the blank were mostly more negative than the measured ones.", "threshold_shift_of_all_cells_V": {"mean": -0.922, "standard_error": 0.08, "cells": 127, "mean_from_the_stack_with_no_layer": -0.654}, "r2SCAN": {"vacuum_step_hafnia_less_silica_eV": 0.157, "slab_gap_eV": 3.997, "highest_filled_state_shares": {"O": 0.92, "Si": 0.0, "Hf": 0.07, "Ba": 0.0, "Yb": 0.01}, "lowest_empty_state_shares": {"O": 0.57, "Si": 0.29, "Hf": 0.03, "Ba": 0.05, "Yb": 0.07}, "threshold_shift_V": -1.073, "largest_force_left_eV_per_angstrom": 0.13, "dopants": {"Ba": {"effective_coordination_number": 5.3, "oxygen_bond_angstrom": 2.7, "share_of_its_oxygens_on_Si": 0.74, "share_of_its_oxygens_on_Hf": 0.42}, "Yb": {"effective_coordination_number": 5.23, "oxygen_bond_angstrom": 2.194, "share_of_its_oxygens_on_Si": 0.5, "share_of_its_oxygens_on_Hf": 0.59}}, "Si_O_Si_bridges": 40, "oxygens_on_one_Si": 16, "O_O_bonds": 0}, "structure_from_the_learned_potentials": {"cell_angstrom": [10.5, 10.5, 30.0], "elements": "O O O O O O O O O O Si O O Si O Si O Si Si Si O O Si O Si Si O O O O O O O O O Si Si Si Si O O O O Si Si Si Si O O O O O O Si O Si Si Si O Si Si O O O Si O O O O O O O O O Hf O O Hf O O O O Hf Hf O Hf Hf O O O O O O O Hf Hf Hf O O O Hf O O O O Hf O O O O O Hf Hf O O O O Hf O O O Hf Hf O O Hf Hf O O O Hf O Hf O O Hf Hf O Hf O Hf O O O O O O Ba O Ba Ba Ba O O Yb O Yb Yb Yb O O O", "tags": "111111010110011001101100110001111110100000001100101011010100010101000000212212122222111121121111122112211112221212222211212122112222211111212211111111111111111111", "positions_angstrom": [[4.322, 4.399, 13.018], [9.897, 4.784, 16.357], [9.146, 9.907, 10.943], [1.106, 0.472, 10.558], [9.827, 5.126, 11.513], [0.127, 4.062, 13.85], [4.453, 9.65, 7.121], [9.009, 2.587, 15.458], [8.537, 1.467, 6.673], [8.522, 7.222, 10.863], [3.401, 5.554, 12.473], [7.376, 3.233, 5.36], [0.946, 4.693, 7.361], [1.594, 1.096, 15.857], [5.863, 0.104, 10.961], [6.876, 3.673, 9.283], [5.668, 2.308, 6.884], [5.869, 9.266, 11.899], [1.624, 2.075, 10.695], [7.638, 4.477, 6.4], [7.531, 4.742, 10.321], [6.967, 2.128, 9.785], [7.037, 1.801, 6.145], [3.736, 7.984, 9.18], [10.252, 3.595, 15.36], [10.291, 10.268, 9.877], [4.227, 7.091, 6.773], [0.634, 2.072, 6.953], [2.06, 8.692, 7.255], [9.992, 8.427, 12.876], [3.279, 6.695, 13.694], [3.974, 6.165, 11.047], [3.858, 3.327, 15.853], [0.485, 2.79, 11.648], [1.868, 5.068, 12.156], [10.15, 5.696, 7.385], [8.839, 8.526, 11.8], [1.544, 3.213, 7.691], [5.978, 0.838, 9.532], [6.539, 0.26, 5.768], [0.088, 8.867, 9.087], [5.784, 6.479, 8.75], [7.687, 3.846, 7.899], [4.573, 2.698, 8.01], [3.219, 6.904, 15.389], [4.818, 7.065, 9.972], [0.469, 8.68, 7.505], [9.09, 5.178, 6.26], [5.731, 7.992, 10.9], [5.279, 3.87, 8.925], [7.394, 8.971, 12.501], [10.352, 9.984, 6.729], [2.981, 2.025, 11.525], [5.476, 3.043, 15.788], [9.738, 0.863, 8.86], [0.458, 4.282, 12.285], [5.798, 6.813, 7.143], [8.859, 5.714, 10.36], [4.536, 1.378, 8.966], [9.944, 0.983, 7.259], [3.575, 8.362, 7.591], [4.715, 7.166, 15.991], [6.461, 5.6, 6.314], [2.366, 1.003, 14.423], [6.073, 9.755, 6.984], [4.819, 9.355, 13.082], [9.519, 5.755, 8.878], [6.605, 8.215, 6.832], [3.15, 3.108, 7.35], [6.627, 10.364, 8.4], [1.504, 2.949, 9.278], [10.481, 7.232, 6.988], [4.624, 1.324, 22.823], [6.389, 9.939, 17.639], [1.121, 8.045, 24.213], [1.119, 9.299, 22.63], [6.547, 0.062, 20.872], [6.37, 5.46, 23.112], [4.832, 5.514, 18.855], [1.124, 6.574, 22.825], [6.37, 4.086, 24.583], [8.118, 9.301, 22.63], [9.871, 5.462, 23.113], [4.623, 2.793, 24.214], [6.478, 8.06, 19.775], [1.213, 3.895, 20.517], [9.909, 1.334, 19.411], [10.047, 5.31, 20.918], [8.121, 6.576, 22.822], [8.355, 2.384, 18.632], [0.997, 2.48, 18.78], [1.124, 4.048, 22.633], [2.859, 5.121, 21.004], [6.28, 2.868, 20.033], [2.35, 4.033, 17.281], [0.922, 9.098, 20.567], [4.619, 4.201, 20.347], [2.873, 1.646, 24.64], [2.871, 4.087, 24.591], [4.617, 0.742, 19.187], [8.022, 3.978, 20.447], [9.866, 1.647, 24.64], [2.873, 6.897, 24.64], [9.622, 7.912, 20.431], [3.532, 3.261, 18.645], [8.081, 8.869, 17.196], [8.474, 10.282, 18.895], [6.37, 9.337, 24.588], [8.121, 1.329, 22.814], [4.621, 6.576, 22.821], [2.726, 10.208, 20.862], [9.869, 0.211, 23.113], [5.367, 7.196, 18.119], [6.37, 6.895, 24.639], [9.871, 6.897, 24.639], [4.627, 9.3, 22.628], [4.618, 4.048, 22.632], [2.871, 0.211, 23.113], [1.384, 7.709, 19.261], [8.469, 5.135, 18.842], [1.12, 1.324, 22.83], [2.713, 1.301, 19.285], [4.623, 8.045, 24.212], [9.803, 2.759, 20.777], [2.871, 9.338, 24.581], [8.121, 2.795, 24.209], [6.56, 1.155, 18.783], [6.406, 5.162, 21.043], [8.121, 4.053, 22.627], [6.376, 1.644, 24.637], [8.12, 8.046, 24.214], [9.87, 4.089, 24.584], [6.373, 0.208, 23.112], [2.668, 2.476, 20.874], [7.152, 7.147, 17.12], [10.186, 6.406, 19.078], [8.004, 9.11, 20.556], [7.845, 9.202, 15.342], [1.121, 2.797, 24.217], [5.545, 1.986, 14.507], [2.872, 5.459, 23.117], [9.866, 9.338, 24.585], [9.848, 10.474, 21.022], [0.963, 10.404, 18.998], [0.357, 0.062, 15.952], [1.134, 2.772, 15.966], [6.431, 4.364, 15.691], [6.838, 6.758, 14.564], [2.503, 5.709, 16.2], [8.845, 0.474, 14.039], [4.773, 10.132, 15.773], [2.051, 9.169, 12.998], [9.907, 7.917, 17.569], [3.954, 8.507, 18.488], [1.357, 8.914, 17.373], [2.399, 8.308, 15.543], [3.741, 2.458, 13.492], [4.698, 9.41, 20.319], [8.034, 3.892, 17.07], [6.143, 2.26, 17.09], [1.162, 5.03, 18.714], [2.601, 0.75, 17.085]]}, "structure_after_r2SCAN": {"cell_angstrom": [10.5, 10.5, 30.0], "elements": "O O O O O O O O O O Si O O Si O Si O Si Si Si O O Si O Si Si O O O O O O O O O Si Si Si Si O O O O Si Si Si Si O O O O O O Si O Si Si Si O Si Si O O O Si O O O O O O O O O Hf O O Hf O O O O Hf Hf O Hf Hf O O O O O O O Hf Hf Hf O O O Hf O O O O Hf O O O O O Hf Hf O O O O Hf O O O Hf Hf O O Hf Hf O O O Hf O Hf O O Hf Hf O Hf O Hf O O O O O O Ba O Ba Ba Ba O O Yb O Yb Yb Yb O O O", "tags": "111111010110011001101100110001111110100000001100101011010100010101000000212212122222111121121111122112211112221212222211212122112222211111212211111111111111111111", "positions_angstrom": [[4.37, 4.117, 12.766], [10.138, 4.684, 16.32], [9.065, 9.895, 10.892], [1.062, 0.443, 10.569], [9.852, 5.119, 11.471], [0.266, 4.232, 13.776], [4.453, 9.65, 7.121], [9.215, 2.592, 15.224], [8.537, 1.467, 6.673], [8.437, 7.192, 10.812], [3.505, 5.337, 12.27], [7.376, 3.233, 5.36], [0.946, 4.693, 7.361], [1.748, 0.969, 15.533], [5.861, 0.1, 10.943], [6.876, 3.673, 9.283], [5.668, 2.308, 6.884], [5.823, 9.265, 11.881], [1.617, 2.033, 10.667], [7.638, 4.477, 6.4], [7.537, 4.719, 10.332], [6.968, 2.126, 9.782], [7.037, 1.801, 6.145], [3.736, 7.984, 9.18], [10.48, 3.575, 15.226], [10.255, 10.256, 9.882], [4.227, 7.091, 6.773], [0.634, 2.072, 6.953], [2.06, 8.692, 7.255], [9.988, 8.326, 12.733], [3.506, 6.516, 13.433], [4.061, 5.946, 10.853], [4.145, 2.947, 15.49], [0.505, 2.76, 11.64], [1.94, 5.015, 11.927], [10.15, 5.696, 7.385], [8.786, 8.499, 11.738], [1.544, 3.213, 7.691], [5.978, 0.838, 9.532], [6.539, 0.26, 5.768], [0.088, 8.867, 9.087], [5.784, 6.479, 8.75], [7.687, 3.846, 7.899], [4.573, 2.698, 8.01], [3.464, 6.674, 15.11], [4.809, 7.028, 9.944], [0.469, 8.68, 7.505], [9.09, 5.178, 6.26], [5.622, 7.963, 10.944], [5.279, 3.87, 8.925], [7.344, 8.938, 12.431], [10.352, 9.984, 6.729], [3.03, 1.942, 11.355], [5.775, 2.774, 15.447], [9.738, 0.863, 8.86], [0.53, 4.288, 12.197], [5.798, 6.813, 7.143], [8.857, 5.7, 10.35], [4.536, 1.378, 8.966], [9.944, 0.983, 7.259], [3.575, 8.362, 7.591], [4.964, 6.966, 15.667], [6.461, 5.6, 6.314], [2.513, 0.849, 14.107], [6.073, 9.755, 6.984], [4.746, 9.48, 13.016], [9.519, 5.755, 8.878], [6.605, 8.215, 6.832], [3.15, 3.108, 7.35], [6.627, 10.364, 8.4], [1.504, 2.949, 9.278], [10.481, 7.232, 6.988], [4.918, 1.03, 22.383], [6.654, 9.674, 17.317], [1.416, 7.751, 23.773], [1.413, 9.004, 22.19], [6.856, -0.219, 20.429], [6.665, 5.166, 22.672], [5.142, 5.162, 18.407], [1.418, 6.279, 22.385], [6.664, 3.791, 24.143], [8.412, 9.006, 22.19], [10.165, 5.168, 22.673], [4.918, 2.499, 23.774], [6.835, 7.779, 19.328], [1.512, 3.623, 20.119], [10.193, 1.092, 19.024], [10.378, 5.031, 20.478], [8.415, 6.282, 22.382], [8.622, 2.18, 18.31], [1.296, 2.226, 18.428], [1.419, 3.753, 22.193], [3.163, 4.846, 20.58], [6.549, 2.567, 19.681], [2.698, 3.759, 16.964], [1.21, 8.807, 20.136], [4.903, 3.896, 19.959], [3.167, 1.351, 24.2], [3.165, 3.792, 24.151], [4.896, 0.464, 18.748], [8.294, 3.681, 20.078], [10.161, 1.353, 24.2], [3.168, 6.603, 24.2], [9.914, 7.632, 19.963], [3.854, 2.96, 18.298], [8.295, 8.578, 16.842], [8.777, 10.05, 18.474], [6.665, 9.043, 24.148], [8.416, 1.034, 22.374], [4.916, 6.281, 22.381], [3.021, 9.916, 20.429], [10.163, -0.083, 22.673], [5.674, 6.872, 17.755], [6.664, 6.6, 24.2], [10.166, 6.602, 24.199], [4.922, 9.006, 22.188], [4.913, 3.754, 22.192], [3.165, -0.083, 22.673], [1.628, 7.458, 18.774], [8.667, 4.937, 18.56], [1.415, 1.029, 22.39], [3.0, 1.018, 18.922], [4.917, 7.75, 23.772], [10.105, 2.474, 20.402], [3.166, 9.044, 24.142], [8.416, 2.501, 23.769], [6.862, 0.888, 18.451], [6.678, 4.867, 20.625], [8.416, 3.758, 22.187], [6.67, 1.35, 24.197], [8.415, 7.751, 23.774], [10.164, 3.794, 24.144], [6.668, -0.086, 22.672], [2.968, 2.197, 20.49], [7.415, 6.825, 16.693], [10.465, 6.077, 18.625], [8.343, 8.84, 20.133], [8.085, 8.977, 15.023], [1.416, 2.502, 23.777], [5.964, 1.738, 14.166], [3.166, 5.164, 22.677], [10.161, 9.044, 24.145], [10.14, 10.181, 20.596], [1.226, 10.143, 18.609], [0.521, -0.077, 15.616], [1.34, 2.648, 15.662], [6.623, 4.161, 15.355], [7.062, 6.503, 14.212], [2.813, 5.405, 15.845], [8.616, 0.564, 13.867], [4.855, 9.895, 15.69], [2.003, 9.002, 12.895], [10.097, 7.63, 17.163], [4.296, 8.187, 18.148], [1.406, 8.694, 16.968], [2.593, 8.046, 15.292], [4.047, 2.107, 13.221], [5.014, 9.134, 19.897], [8.171, 3.764, 16.825], [6.461, 2.03, 16.75], [1.51, 4.761, 18.336], [2.78, 0.638, 16.742]]}, "run_times": ["melt and quench of 2 cells with the learned potential PET-MAD, 64 runs (162 atoms): 2,030 to 5,521 s each on 4 vCPUs (AMD EPYC, Intel Xeon).", "r²SCAN relaxation in VASP, 128 runs (162 atoms): 865 to 6,816 s each on 16 vCPUs (AMD EPYC, Intel Xeon).", "HSE06 single point in VASP, 4 runs (162 atoms): 1,138 to 2,024 s each on 16 vCPUs (AMD EPYC, Intel Xeon)."]}